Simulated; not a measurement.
{"formula": "Hf4FeCo3", "space_group": "I4/mmm", "property": "electric field gradients and quadrupole couplings", "method": {"name": "r²SCAN", "program": "dft", "known_error": "In our tests on 74 crystals, none a known magnet or with a U, 83 quadrupole couplings lay typically 10% from the measured ones, but small ones can be far off, and in four salts with nearly degenerate d orbitals Fe's Mössbauer splittings were mostly 1.6 to 3 times too large."}, "notes": ["The gradients are for atoms at rest. Vzz is the tensor's principal value of largest size. A coupling is the size of eQVzz/h, for the isotope's tabulated quadrupole moment Q (Stone, IAEA, INDC(NDS)-0833, 2021). A site's number counts its element's sites in the structure's order.", "Spin–orbit coupling is left out, which can move the gradients at and beside Hf. In our tests it moved some heavy elements' by next to nothing, and Bi's in Bi₂Se₃ by over half.", "The gradients are those of the magnetic state, whose order, uneven filling of the orbitals or slight distortion can give a site a gradient or an asymmetry that the structure's symmetry forbids. Where it makes a site's atoms differ, the largest is given. An NQR line leaves out the hyperfine field of that order, which would split it.", "The remaining notes are on the crystal's structure and ground state.", "r²SCAN puts the magnetic metals Cr, Fe and Co too low in energy beside many of their compounds, so one that has been made can seem unstable, most of all where that element is among its competing phases.", "r²SCAN can give a metal moments that are too large, or that the real one lacks, and can choose the wrong order."], "caution": "Some of these results are doubtful; see the notes after them.", "structure": {"cell": {"a": 4.473, "c": 12.644}, "sites": [["Hf", "8g", 0, 0.5, 0.1241], ["Fe", "2a", 0, 0, 0], ["Co", "2b", 0, 0, 0.5], ["Co", "4e", 0, 0, 0.2506]], "relaxed_in": "r²SCAN", "starting_structure": "a calculated one from the Alexandria database"}, "values": {"sites": {"Hf": {"Vzz_1e21_V_per_m2": 0.93, "asymmetry": 0.84, "isotope": "177Hf", "quadrupole_coupling_size_MHz": 75.9, "highest_NQR_line_MHz": 15.0}, "Fe": {"Vzz_1e21_V_per_m2": -0.04, "asymmetry": 0.0}, "Co1": {"Vzz_1e21_V_per_m2": 0.81, "asymmetry": 0.0, "Vzz_axis": "along c", "isotope": "59Co", "quadrupole_coupling_size_MHz": 8.21, "highest_NQR_line_MHz": 1.76}, "Co2": {"Vzz_1e21_V_per_m2": -0.36, "asymmetry": 0.0, "Vzz_axis": "along c", "isotope": "59Co", "quadrupole_coupling_size_MHz": 3.66, "highest_NQR_line_MHz": 0.785}}}, "ground_state": {"method": "r²SCAN", "program": "dft", "energy_above_hull_meV_per_atom": 7, "magnetic_order": "ferromagnetic"}, "notes_on_the_results": {"notes": ["At Co1, a coarser mesh of k-points changes the gradient by 6%.", "At Co2, a coarser mesh of k-points changes the gradient by 18%.", "By Löwdin's projections, Co1's d orbitals hold 7.78 electrons, and dxy + dx²−y² − (dxz + dyz)/2 − dz² is +0.01, with z along the axis of Vzz; Co2's d orbitals hold 7.78 electrons, and dxy + dx²−y² − (dxz + dyz)/2 − dz² is 0.00, with z along the axis of Vzz. These counts move charge from anions to cations, so they compare only between sites with like neighbours, and to about 0.03 electron. A positive imbalance makes Vzz more positive, but uneven p orbitals, which aren't counted, often outweigh it.", "At Hf and Fe, a coarser mesh of k-points may change the gradient by up to a quarter, or by 0.04 × 10²¹ V/m² where it is small.", "Where the asymmetry is near 1, Vzz's sign and axis say little."]}, "run_times": {"this_property": ["r²SCAN single point with electric field gradients, 2 runs (8 atoms, spin-polarised): 46 s (1,600 k-points) and 73 s (3,200 k-points) on 16 vCPUs (AMD EPYC).", "r²SCAN single point (8 atoms, 800 k-points, spin-polarised): 2.4 min on 4 vCPUs (AMD EPYC).", "Together these used 41 vCPU-minutes."]}}